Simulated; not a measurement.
{"formula": "MoPd3Pt3", "space_group": "P6_3/m", "property": "relaxed structure and formation energy", "method": {"name": "r²SCAN", "program": "dft", "known_error": "On alloys and other crystals with few anions or none in our tests, it missed measured formation enthalpies by 0.05 eV per atom and volumes by 1.5% on average. Its competing phases and elements may have used any of our builds. Put on one zero, their energies agreed within 0.13 meV per atom in nine of ten, but about one magnetic run in fifty ended in another state."}, "notes": ["A learned potential took the relaxation's first steps, and DFT finished it. No distortion of lower symmetry was looked for, except any that an order of spins or orbitals brings, so the crystal may be unstable against one.", "The values with spin–orbit coupling rest on a further run, with no atom moved. All the others leave it out.", "The hull is built from a list of measured and predicted phases of these elements, in the same method. Most of those were relaxed by a learned potential and then loosely by DFT, which in a few left the potential's cell as it was.", "In our tests the cohesive energies of 22 transition metals missed by 0.4 eV per atom on average, and a compound carries its elements' errors in proportion.", "The states at the Fermi level are averaged over about 0.1 eV.", "The formation energy is relative to bcc Mo, fcc Pd (ferromagnetic in r²SCAN, unlike the real metal; the moments lower that metal by about 10 meV per Pd atom) and fcc Pt.", "Our list of phases has no other structure of this formula, so none was compared."], "values": {"formation_energy_eV_per_atom": -0.201, "energy_above_hull_meV_per_atom": 0, "cohesive_energy_eV_per_atom": 5.2, "band_gap_eV": 0.0, "states_at_fermi_level_per_eV_per_atom": 0.65, "unenhanced_sommerfeld_coefficient_mJ_per_K2_per_mol_of_atoms": 1.53, "density_g_per_cm3": 15.77, "volume_Å3_per_atom": 15.05, "magnetic_order": "none", "formation_energy_with_spin_orbit_eV_per_atom": -0.195, "band_gap_with_spin_orbit_eV": 0.0, "states_at_fermi_level_with_spin_orbit_per_eV_per_atom": 0.64, "dimensions_of_bonding": 3, "is_polar": false, "nearest_neighbours_Å": {"Mo–Pd": 2.73, "Pd–Pt": 2.74}, "neighbours": {"Mo": "3 Pd at 2.73 Å and 9 Pt (6 at 2.76 and 3 at 2.78 Å) [anticuboctahedron]", "Pd": "1 Mo at 2.73 Å, 5 Pt at 2.74 to 2.84 Å and 6 Pd (4 at 2.78 and 2 at 2.81 Å) [anticuboctahedron]", "Pt": "5 Pd at 2.74 to 2.84 Å, 4 Pt at 2.76 Å and 3 Mo (2 at 2.76 and 1 at 2.78 Å) [anticuboctahedron]"}, "lowest_mixture_of_other_formulas": [{"formula": "MoPd4Pt3", "space_group": "Pmmn", "share_of_atoms": 0.571, "formation_energy_eV_per_atom": -0.17, "structure_is_from": "Alexandria"}, {"formula": "MoPd4Pt4", "space_group": "I4/mmm", "share_of_atoms": 0.321, "formation_energy_eV_per_atom": -0.165, "structure_is_from": "Alexandria"}, {"formula": "MoPt2", "space_group": "Immm", "share_of_atoms": 0.107, "formation_energy_eV_per_atom": -0.387, "structure_is_from": "the Materials Project"}], "energy_above_that_mixture_meV_per_atom": -9}, "structure": {"cell": {"a": 7.348, "c": 4.504}, "sites": [["Mo", "2c", "1/3", "2/3", 0.25], ["Pd", "6h", 0.0563, 0.2437, 0.25], ["Pt", "6h", 0.4784, 0.3827, 0.25]], "relaxed_in": "r²SCAN", "before_relaxation": {"source": "a calculated one from the Open Quantum Materials Database", "space_group": "P6_3/m", "cell": {"a": 7.399, "c": 4.541}, "sites": [["Mo", "2c", "1/3", "2/3", 0.25], ["Pd", "6h", 0.0557, 0.2436, 0.25], ["Pt", "6h", 0.4788, 0.3832, 0.25]]}}, "notes_on_the_results": {"notes": ["The relaxed crystal is itself among the listed phases, one from OQMD.", "No lower state came from starting with parallel or opposed spins."]}, "run_times": {"relaxation_and_ground_state": ["The learned potential PET-MAD, first guess at the structure, which DFT may not use (14 atoms): 19 s on 4 vCPUs (AMD EPYC).", "r²SCAN single point, 10 runs: from 7 s (14 atoms, 45 k-points, spin-polarised) to 2.2 min (28 atoms, 144 k-points, spin-polarised, light settings) on 4 vCPUs, summing to 5.7 min.", "r²SCAN single point (28 atoms, 144 k-points, spin-polarised, light settings): 75 s on 16 vCPUs (AMD EPYC).", "r²SCAN relaxation (14 atoms, 200 k-points, 5 steps): 13 s on 4 vCPUs (AMD EPYC 9R45).", "r²SCAN relaxation (14 atoms, 539 k-points, 3 steps): 9 s on 16 vCPUs (AMD EPYC).", "r²SCAN single point with band energies (14 atoms, 243 k-points, bands at 146 k-points): 35 s on 4 vCPUs (AMD EPYC 9R45).", "r²SCAN single point with density of states (14 atoms, 112 k-points, 896-point k-mesh for the density of states): 19 s on 4 vCPUs (AMD EPYC).", "r²SCAN+SOC single point with density of states (14 atoms, 112 k-points, 896-point k-mesh for the density of states): 41 s on 16 vCPUs (Intel Xeon).", "Together these used 62 vCPU-minutes."]}}